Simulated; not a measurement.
{"formula": "CaRhSiN", "space_group": "P4/nmm", "property": "relaxed structure and formation energy", "method": {"name": "r²SCAN", "program": "dft", "known_error": "On compounds other than oxides and halides in our tests, it missed measured formation enthalpies by 0.06 eV per atom and volumes by 1.6% on average. Its competing phases and elements may have used any of our builds. Put on one zero, their energies agreed within 0.13 meV per atom in nine of ten, but about one magnetic run in fifty ended in another state."}, "notes": ["A learned potential took the relaxation's first steps, and DFT finished it. No distortion of lower symmetry was looked for, except any that an order of spins or orbitals brings, so the crystal may be unstable against one.", "The hull is built from a list of measured and predicted phases of these elements, in the same method. Most of those were relaxed by a learned potential and then loosely by DFT, which in a few left the potential's cell as it was.", "In our tests the cohesive energies of 22 transition metals missed by 0.4 eV per atom on average, and a compound carries its elements' errors in proportion.", "The states at the Fermi level are averaged over about 0.1 eV.", "The formation energy is relative to fcc Ca, fcc Rh, diamond Si and N₂ molecules.", "Our list of phases has no other structure of this formula, so none was compared."], "structure": {"origin_choice": 2, "cell": {"a": 3.887, "c": 8.274}, "sites": [["Ca", "2c", 0.25, 0.25, 0.3591], ["Rh", "2a", 0.75, 0.25, 0], ["Si", "2c", 0.25, 0.25, 0.8427], ["N", "2c", 0.25, 0.25, 0.6398]], "relaxed_in": "r²SCAN", "before_relaxation": {"source": "a guess, made by putting other elements into another crystal's structure, and relaxing or resizing it with learned potentials", "space_group": "P4/nmm", "origin_choice": 2, "cell": {"a": 3.912, "c": 8.218}, "sites": [["Ca", "2c", 0.25, 0.25, 0.3569], ["Rh", "2a", 0.75, 0.25, 0], ["Si", "2c", 0.25, 0.25, 0.8433], ["N", "2c", 0.25, 0.25, 0.6407]]}}, "values": {"formation_energy_eV_per_atom": -1.192, "energy_above_hull_meV_per_atom": 0, "cohesive_energy_eV_per_atom": 5.44, "band_gap_eV": 0.0, "states_at_fermi_level_per_eV_per_atom": 0.12, "unenhanced_sommerfeld_coefficient_mJ_per_K2_per_mol_of_atoms": 0.29, "density_g_per_cm3": 4.92, "volume_Å3_per_atom": 15.63, "magnetic_order": "none", "dimensions_of_bonding": 3, "is_polar": false, "nearest_neighbours_Å": {"Si–N": 1.68, "Ca–N": 2.32, "Rh–Si": 2.34}, "neighbours": {"Ca": "5 N (1 at 2.32 and 4 at 2.75 Å) [CaN₅ square pyramid]", "Rh": "4 Si at 2.34 Å and 4 Rh at 2.75 Å", "Si": "1 N at 1.68 Å and 4 Rh at 2.34 Å", "N": "1 Si at 1.68 Å and 5 Ca (1 at 2.32 and 4 at 2.75 Å) [NSiCa₅ octahedron, uneven bonds]"}, "shortest_distances_of_other_pairs_Å": {"Ca–Si": 3.22, "Ca–Rh": 3.55, "Ca–Ca": 3.6, "Si–Si": 3.79}, "lowest_mixture_of_other_formulas": [{"formula": "Ca5Rh19Si12", "space_group": "P-62m", "share_of_atoms": 0.462, "formation_energy_eV_per_atom": -0.978, "structure_is_by_analogy": true}, {"formula": "Ca5Si2N6", "space_group": "C2/c", "share_of_atoms": 0.375, "formation_energy_eV_per_atom": -1.348, "structure_is_from": "the Materials Project"}, {"formula": "CaSiN2", "space_group": "P2_12_12_1", "share_of_atoms": 0.154, "formation_energy_eV_per_atom": -1.449, "structure_is_from": "our own calculations"}, {"formula": "CaRh2", "space_group": "P6_3/mmc", "share_of_atoms": 0.01, "formation_energy_eV_per_atom": -0.448, "structure_is_by_analogy": true}], "energy_above_that_mixture_meV_per_atom": -9}, "notes_on_the_results": {"notes": ["Through its 5 N, Ca shares edges with 8 Ca, and corners with 4 Ca (Ca–N–Ca 180°). That count leaves out Rh and Si.", "The strongest bonds, judged by their lengths, form a three-dimensional network, which would be layers without the Ca–N bonds of 2.75 Å or more.", "The CaSiN₂ in the mixture lies 14 meV per atom below a measured form, which is in space group Pbca (COD 4311197).", "The relaxed crystal is itself among the listed phases, one built by analogy with a form of CeRhSiN.", "No moments survive from a start with parallel spins.", "Its electrons could fill whole bands, but these overlap the next by at least 0.90 eV."]}, "run_times": {"relaxation_and_ground_state": ["The learned potential PET-MAD, first guess at the structure, which DFT may not use (8 atoms): 14 s on 4 vCPUs (AMD EPYC).", "r²SCAN single point, 4 runs (8 atoms): from 7 s (294 k-points, light settings) to 9 s (294 k-points, spin-polarised, light settings) on 4 vCPUs (AMD EPYC), summing to 33 s.", "r²SCAN relaxation (8 atoms, 294 k-points, 5 steps): 16 s on 4 vCPUs (AMD EPYC).", "r²SCAN single point with band energies (8 atoms, 384 k-points, bands at 178 k-points): 12 s on 4 vCPUs (AMD EPYC).", "Together these used 5.0 vCPU-minutes."]}}